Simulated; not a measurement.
{"material": "amorphous Mo₆₂Ta₂₄B₁₄", "family": "amorphous metals", "design": {"base": "Mo", "second": "B", "second_percent": 14, "third": "Ta", "third_percent": 24, "fourth": null, "fourth_percent": 0}, "nominal_atomic_percent": {"B": 14.0, "Mo": 62.0, "Ta": 24.0}, "method": "One cell of this glass, which learned potentials quenched from the melt and DFT then relaxed. One cell's values scatter about the glass's. So fast a quench leaves more disorder than a real glass has, and the composition may really crystallise or unmix. VASP then calculated the cells in r²SCAN at one k-point, without spin. A cell counts as relaxed if no force is over 0.15 eV/Å. For the moduli, our DFT code relaxed the atoms of this cell further, to a tolerance of 0.01 eV/Å, in r²SCAN at one k-point, at VASP's volume and with spin treated as in VASP. No atom moved by more than 0.02 Å. Our DFT code then relaxed the atoms again under each of six strains, at ±1%. A cell gives no moduli if an atom then moves by over 0.15 Å. One k-point is coarse for a metal, so a finer mesh could move the moduli either way. The moduli are Voigt's averages, an upper bound. Neighbours are counted within the mean of their solid-angle shells (but within 0.4 Å of the sum of their covalent radii for a pair of B or P with B, Si, P or Ge), and their means are over the atoms. The mean bond length averages each kind of bond's median. The formation energy is from the elements' crystals and molecules, whose runs had their own cutoff and k-meshes, with no correction.", "check_against_measurements": {"summary": "Against measurements on amorphous metals, this method's mean error, and its root-mean-square error in a change, were: density 3% high and 9% (31 cases); Young's modulus 9% low and 17% (58 cases, and 2 with no value). Over amorphous materials of all sorts, they were 1% high and 2% for 50 bond lengths, and 1% high and 13% for 53 coordination numbers. No formation energy or thermal conductivity was compared. Magnetisations were compared almost only for alloys rich in Fe, Co and Ni. The spins start parallel, so a dilute alloy can keep a moment here and really be no ferromagnet, as Co₄₅Y₅₅ did, with 0.12 T. Moduli for which DFT relaxed the atoms under strain, as here, weren't compared with measurements. In those that were, a learned potential proposed how the atoms shift, which relaxes them less fully, and so gives stiffer values. So this record's method is probably further below measured moduli, on average, than that comparison shows.", "properties": {"density": {"bar": "missed, with an error in a change of 9%, against a bar of 5.5% and 80% for predicting no change", "least_change_taken_as_resolved": "10%"}, "Young's modulus": {"bar": "unchecked", "least_change_taken_as_resolved": "22%"}}}, "atoms_in_the_cell": {"B": 14, "Mo": 62, "Ta": 24}, "density_g_per_cm3": 11.342, "youngs_modulus_gpa": 151.757, "mean_coordination": 12.36, "mean_bond_length_angstrom": 2.819, "formation_energy_ev_per_atom": 0.112, "bulk_modulus_gpa": 230.662, "shear_modulus_gpa": 54.575, "failures": [], "structure_from_the_learned_potential": {"cubic_cell_side_angstrom": 11.541, "positions_angstrom": {"B": [[7.932, 4.18, 2.403], [6.081, 1.107, 8.846], [2.09, 4.299, 4.801], [3.433, 10.649, 9.54], [1.535, 7.32, 10.429], [10.347, 5.031, 10.795], [9.236, 1.519, 8.112], [3.548, 3.906, 9.224], [1.551, 8.72, 6.137], [5.258, 2.418, 3.31], [2.739, 6.205, 11.01], [10.937, 9.357, 9.246], [0.067, 3.86, 7.683], [1.765, 2.259, 1.456]], "Mo": [[9.757, 5.575, 1.447], [4.698, 11.341, 7.378], [8.884, 7.275, 3.411], [8.113, 11.527, 9.357], [5.075, 8.139, 7.99], [10.265, 3.067, 9.312], [9.356, 1.064, 4.504], [9.288, 6.378, 5.919], [9.244, 1.007, 0.09], [8.208, 6.005, 10.44], [3.763, 8.397, 10.411], [5.117, 6.192, 10.397], [9.878, 5.476, 8.411], [2.993, 6.545, 8.717], [4.474, 7.396, 3.524], [2.814, 3.719, 11.477], [4.173, 1.807, 1.216], [5.405, 8.531, 0.895], [7.311, 4.532, 6.378], [3.999, 1.397, 9.84], [0.185, 4.95, 5.71], [9.718, 2.753, 2.427], [1.772, 8.854, 3.896], [0.795, 5.849, 0.752], [1.754, 0.816, 11.284], [7.207, 10.55, 0.508], [9.973, 10.071, 11.246], [0.602, 4.034, 2.623], [6.959, 11.025, 4.872], [0.073, 10.067, 7.179], [6.713, 8.888, 3.138], [6.924, 6.144, 1.219], [11.309, 0.918, 1.872], [2.819, 9.263, 7.772], [2.344, 0.502, 2.962], [1.4, 9.637, 10.077], [2.363, 8.033, 1.13], [3.736, 9.85, 2.895], [2.651, 2.153, 5.901], [1.566, 2.653, 9.026], [5.754, 3.869, 1.75], [6.905, 7.794, 5.748], [7.068, 9.849, 7.42], [5.598, 11.325, 2.434], [2.221, 11.084, 5.43], [11.463, 1.467, 6.983], [4.754, 1.044, 4.87], [7.249, 6.671, 8.084], [1.839, 6.185, 3.39], [2.365, 4.479, 7.213], [11.419, 7.657, 5.125], [3.058, 3.193, 3.095], [11.359, 10.827, 4.235], [9.344, 11.349, 6.803], [5.66, 10.486, 9.799], [7.232, 2.947, 4.388], [9.564, 3.133, 6.523], [7.158, 8.383, 10.185], [9.552, 4.506, 4.189], [5.479, 3.783, 10.51], [8.493, 8.179, 0.931], [4.733, 2.616, 7.571]], "Ta": [[10.982, 0.293, 9.412], [0.378, 2.242, 4.476], [6.38, 1.38, 11.16], [9.28, 8.42, 7.988], [10.719, 7.454, 10.676], [3.883, 5.812, 1.49], [9.085, 10.612, 2.487], [4.609, 9.343, 5.41], [0.906, 5.102, 9.666], [2.866, 6.792, 5.861], [11.498, 3.08, 0.094], [8.379, 3.625, 0.094], [3.774, 10.74, 0.318], [7.164, 1.366, 6.759], [7.359, 1.611, 2.184], [2.076, 0.315, 8.194], [11.036, 8.134, 2.335], [5.067, 5.234, 7.685], [0.493, 7.445, 7.971], [7.519, 3.173, 8.813], [9.173, 9.348, 5.104], [4.529, 4.313, 4.954], [6.803, 5.773, 3.904], [0.851, 10.219, 1.291]]}}, "structure_relaxed_by_dft": {"cubic_cell_side_angstrom": 11.52, "positions_angstrom": {"B": [[7.898, 4.208, 2.426], [6.032, 1.237, 8.86], [2.039, 4.236, 4.758], [3.363, 10.706, 9.603], [1.583, 7.292, 10.433], [10.309, 5.011, 10.725], [9.207, 1.503, 8.016], [3.464, 3.805, 9.148], [1.671, 8.712, 6.148], [5.251, 2.403, 3.244], [2.784, 6.192, 11.062], [11.02, 9.303, 9.196], [0.027, 3.868, 7.681], [1.742, 2.283, 1.433]], "Mo": [[9.781, 5.568, 1.441], [4.744, 11.309, 7.385], [8.828, 7.278, 3.415], [8.056, 11.514, 9.298], [5.08, 8.059, 8.068], [10.262, 2.97, 9.282], [9.307, 1.064, 4.468], [9.328, 6.406, 5.99], [9.286, 1.001, 0.056], [8.225, 6.074, 10.467], [3.775, 8.347, 10.495], [5.158, 6.063, 10.552], [9.835, 5.432, 8.386], [3.072, 6.446, 8.781], [4.436, 7.398, 3.619], [2.844, 3.757, 11.441], [4.137, 1.828, 1.173], [5.424, 8.484, 0.993], [7.278, 4.552, 6.368], [3.927, 1.428, 9.849], [0.17, 4.939, 5.692], [9.733, 2.79, 2.44], [1.802, 8.864, 3.903], [0.827, 5.84, 0.803], [1.734, 0.786, 11.226], [7.176, 10.529, 0.475], [9.934, 10.015, 11.107], [0.548, 4.04, 2.635], [6.907, 10.984, 4.842], [0.142, 10.032, 7.151], [6.711, 8.932, 3.141], [6.938, 6.168, 1.216], [11.242, 0.955, 1.839], [2.884, 9.239, 7.83], [2.309, 0.465, 2.906], [1.417, 9.595, 10.104], [2.338, 8.025, 1.162], [3.801, 9.898, 2.969], [2.654, 2.14, 5.83], [1.503, 2.596, 9.026], [5.728, 3.887, 1.68], [6.894, 7.794, 5.808], [7.051, 9.846, 7.41], [5.611, 11.402, 2.394], [2.223, 11.11, 5.392], [11.423, 1.471, 6.886], [4.73, 1.009, 4.798], [7.257, 6.639, 8.117], [1.801, 6.182, 3.469], [2.323, 4.404, 7.188], [11.469, 7.672, 5.097], [3.052, 3.213, 3.034], [11.285, 10.788, 4.242], [9.345, 11.302, 6.715], [5.612, 10.497, 9.795], [7.167, 2.96, 4.393], [9.535, 3.174, 6.46], [7.144, 8.392, 10.145], [9.559, 4.622, 4.182], [5.43, 3.627, 10.342], [8.551, 8.19, 0.918], [4.682, 2.575, 7.448]], "Ta": [[10.91, 0.2, 9.265], [0.416, 2.179, 4.404], [6.4, 1.375, 11.145], [9.274, 8.476, 8.048], [10.737, 7.436, 10.636], [3.849, 5.81, 1.607], [9.033, 10.573, 2.472], [4.547, 9.278, 5.474], [0.928, 5.085, 9.643], [2.876, 6.746, 5.907], [11.435, 3.138, 0.114], [8.334, 3.671, 0.094], [3.76, 10.717, 0.373], [7.119, 1.355, 6.726], [7.387, 1.667, 2.179], [2.07, 0.301, 8.119], [10.983, 8.13, 2.324], [5.068, 5.153, 7.688], [0.548, 7.414, 7.966], [7.553, 3.197, 8.773], [9.151, 9.303, 5.081], [4.501, 4.321, 4.898], [6.783, 5.807, 3.933], [0.822, 10.225, 1.324]]}}, "run_times": ["tight r²SCAN relaxation in our DFT code, 6 runs (100 atoms): 46 to 103 s each on 16 vCPUs (AMD EPYC, Intel Xeon).", "r²SCAN relaxations in our DFT code at a strain of each sign, 12 runs (100 atoms): 71 to 240 s each on 16 vCPUs (AMD EPYC, Intel Xeon)."]}